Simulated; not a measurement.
{"formula": "C11H16ClN3O6S2", "space_group": "P-1", "property": "refractive index and optical absorption", "method": {"name": "r²SCAN+rVV10 by independent particles, moved to HSE06's gap, without excitons, local fields, phonons or spin–orbit coupling", "program": "dft", "known_error": "In our tests on three crystals of molecules or rare-gas atoms the refractive index was 6 to 9% too high, partly because their relaxed cells are denser than the measured ones."}, "notes": ["Local fields, which are strong in a molecule or a molecular ion, would lower the index most along its bonds, and can halve the birefringence, though they hardly changed a carbonate's.", "The onsets rest on HSE06's gap, which is too narrow in such crystals, and leave out excitons, which lower a real edge and so take back much of that error, or reverse it. In our two tests, that gap lay 0.3 and 0.4 eV above the measured edge of absorption.", "Coordinates of k are in the reciprocal axes of the conventional cell.", "The remaining notes are on the crystal's structure and ground state.", "In a crystal of molecules, the gap in r²SCAN+rVV10 was typically 35 to 45% narrower than by G₀W₀ in our tests."], "values": {"refractive_index_at_long_wavelengths": 1.72, "electronic_permittivity": 2.95, "refractive_index_at_589_nm": 1.76, "refractive_index_at_589_nm_by_polarisation": {"at 37° from c": 1.59, "at 25° from a": 1.78, "nearly perpendicular to the ac plane": 1.89}, "birefringence_at_long_wavelengths": 0.246, "birefringence_at_589_nm": 0.294, "abbe_number": 24, "onset_of_direct_absorption_at_1_per_μm_eV": 4.22, "onset_above_band_gap_eV": 0.0, "onset_of_direct_absorption_at_10_per_μm_eV": 4.24, "direct_absorption_at_589_nm_per_μm": 0, "efficiency_of_an_ideal_solar_cell_0.5_μm_thick_by_direct_absorption_percent": 0.0}, "structure": {"cell": {"a": 6.629, "b": 9.686, "c": 12.726, "alpha": 86.7, "beta": 77.45, "gamma": 71.22}, "sites": [["C", "2i", 0.0024, 0.2681, 0.1364], ["C", "2i", 0.0489, 0.4352, 0.8263], ["C", "2i", 0.1302, 0.0869, 0.5048], ["C", "2i", 0.1312, 0.4545, 0.195], ["C", "2i", 0.1598, 0.3099, 0.1752], ["C", "2i", 0.1729, 0.9362, 0.5522], ["C", "2i", 0.1761, 0.6188, 0.8884], ["C", "2i", 0.1986, 0.4752, 0.8711], ["C", "2i", 0.2228, 0.0123, 0.1246], ["C", "2i", 0.3101, 0.4918, 0.4733], ["C", "2i", 0.4973, 0.515, 0.3905], ["H", "2i", 0.0251, 0.1684, 0.5661], ["H", "2i", 0.1019, 0.8969, 0.8984], ["H", "2i", 0.1927, 0.9084, 0.1314], ["H", "2i", 0.1908, 0.5972, 0.5035], ["H", "2i", 0.2066, 0.0393, 0.288], ["H", "2i", 0.2502, 0.4832, 0.2279], ["H", "2i", 0.2408, 0.9297, 0.6238], ["H", "2i", 0.2311, 0.4279, 0.4387], ["H", "2i", 0.2822, 0.1108, 0.4738], ["H", "2i", 0.287, 0.8536, 0.4932], ["H", "2i", 0.2946, 0.6461, 0.9225], ["H", "2i", 0.341, 0.0126, 0.0499], ["H", "2i", 0.3312, 0.2611, 0.646], ["H", "2i", 0.3891, 0.5904, 0.6429], ["H", "2i", 0.4345, 0.1409, 0.7419], ["H", "2i", 0.437, 0.584, 0.3258], ["O", "2i", 0.0262, 0.098, 0.4154], ["O", "2i", 0.0975, 0.7334, 0.2605], ["O", "2i", 0.0958, 0.1641, 0.8869], ["O", "2i", 0.3894, 0.4106, 0.5615], ["O", "2i", 0.438, 0.2078, 0.3008], ["O", "2i", 0.4345, 0.8457, 0.8945], ["N", "2i", 0.0189, 0.127, 0.1259], ["N", "2i", 0.3051, 0.1905, 0.7067], ["N", "2i", 0.3171, 0.0295, 0.2152], ["S", "2i", 0.0782, 0.2545, 0.7931], ["S", "2i", 0.3937, 0.1763, 0.2007], ["Cl", "2i", 0.4189, 0.3438, 0.9069]], "relaxed_in": "r²SCAN+rVV10", "starting_structure": "a measured one from the Crystallography Open Database"}, "ground_state": {"method": "r²SCAN+rVV10", "program": "dft", "energy_above_hull_meV_per_atom": 289, "magnetic_order": "none"}, "notes_on_the_results": {"notes": ["Every transition is moved up by 0.79 eV, which makes the least direct gap 4.22 eV, as in HSE06. That is also its band gap.", "The transition across r²SCAN+rVV10's least direct gap, at the zone-boundary point k = (0.5, 0, 0), is weak: its Kane energy 2|p|²/m is 0.39 eV, as a mean over polarisations. The first transition at that point whose mean Kane energy is 1 eV or more lies 0.33 eV higher. But absorption is strong just above that gap, so the transition across the least direct gap doesn't describe the edge.", "Some polarisation reaches 1 per μm at 4.22 eV, and at 5.91 eV all of them do, a spread of 1.69 eV. The first polarisation lies at 28° from a and the last at 36° from c, 89° apart. In between, the strongest absorption falls back to 0.77 per μm, at 5.78 eV.", "Up to 11 eV, the mean ε₂, smoothed by 0.1 eV, has peaks of 3.5 at 4.6 eV, 2.3 at 5.5 eV and 0.71 at 7.0 eV."]}, "run_times": {"this_property": ["HSE06 single point with band energies (78 atoms, 12 k-points, bands at 7 k-points): 56 s on 32 vCPUs (Intel Xeon).", "r²SCAN+rVV10 single point with independent-particle optics (78 atoms, 24 k-points, 12-point k-mesh for the optics, 315 bands, k·p interpolation between the k-points): 60 s on 16 vCPUs (Intel Xeon).", "r²SCAN+rVV10 single point with independent-particle optics (78 atoms, 24 k-points, 1 k-point for the optics, 108 empty bands): 57 s on 16 vCPUs (Intel Xeon).", "Together these used 61 vCPU-minutes."]}}